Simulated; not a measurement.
{"formula": "Zr3RhZn2", "space_group": "P4/mmm", "property": "electric field gradients and quadrupole couplings", "method": {"name": "r²SCAN", "program": "dft", "known_error": "In our tests on 74 crystals, 83 quadrupole couplings of various elements lay typically 10% from the measured ones, and within 25% four times in five, though small ones can be far off."}, "notes": ["The gradients are for atoms at rest. Vzz is the tensor's principal value of largest size. A coupling is the size of eQVzz/h, for the isotope's tabulated quadrupole moment Q (Stone, IAEA, INDC(NDS)-0833, 2021). A site's number counts its element's sites in the structure's order."], "caution": "Some of these results are doubtful; see the notes after them.", "structure": {"cell": {"a": 3.351, "c": 9.664}, "sites": [["Zr", "1a", 0, 0, 0], ["Zr", "2g", 0, 0, 0.3378], ["Rh", "1d", 0.5, 0.5, 0.5], ["Zn", "2h", 0.5, 0.5, 0.1691]], "relaxed_in": "r²SCAN", "starting_structure": "a calculated one from the Alexandria database"}, "values": {"sites": {"Zr1": {"Vzz_1e21_V_per_m2": -0.65, "asymmetry": 0.0, "isotope": "91Zr", "quadrupole_coupling_size_MHz": 2.79, "highest_NQR_line_MHz": 0.836}, "Zr2": {"Vzz_1e21_V_per_m2": 0.72, "asymmetry": 0.0, "isotope": "91Zr", "quadrupole_coupling_size_MHz": 3.08, "highest_NQR_line_MHz": 0.924}, "Rh": {"Vzz_1e21_V_per_m2": -6.63, "asymmetry": 0.0}, "Zn": {"Vzz_1e21_V_per_m2": 0.73, "asymmetry": 0.0, "Vzz_axis": "along c (towards a neighbouring Rh)", "isotope": "67Zn", "quadrupole_coupling_size_MHz": 2.16, "highest_NQR_line_MHz": 0.647}}}, "ground_state": {"method": "r²SCAN", "program": "dft", "energy_above_hull_meV_per_atom": 29, "magnetic_order": "none"}, "notes_on_the_results": {"notes": ["At Zr1, Zr2 and Rh, a coarser mesh of k-points may change the gradient by up to a quarter, or by 0.04 × 10²¹ V/m² where it is small."]}, "run_times": {"this_property": ["r²SCAN single point with electric field gradients (6 atoms, 3,468 k-points): 12 s on 16 vCPUs (AMD EPYC).", "r²SCAN single point with electric field gradients (6 atoms, 1,800 k-points): 22 s on 4 vCPUs (AMD EPYC).", "Together these used 4.7 vCPU-minutes."]}}